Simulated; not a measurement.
{"material": "amorphous As₄₈Si₈Se₂₆Te₁₈", "family": "selector and phase-change alloys", "design": {"base": "As", "second": "Se", "second_percent": 26, "third": "Te", "third_percent": 18, "fourth": "Si", "fourth_percent": 8}, "nominal_atomic_percent": {"As": 48.0, "Se": 26.0, "Si": 8.0, "Te": 18.0}, "method": "One cell of this glass, which learned potentials quenched from the melt and DFT then relaxed. One cell's values scatter about the glass's. The melts were cooled under a load, which was chosen to bring six trial glasses near their measured densities. So fast a quench leaves more disorder than a real glass has, and the composition may really crystallise or unmix. VASP then calculated the cells in r²SCAN+rVV10 at one k-point, without spin. A cell counts as relaxed if no force is over 0.15 eV/Å. A learned potential proposes how the ions follow a strain or a field, and directions in which it slides are pinned. That can leave one cell's modulus a fifth too high. The moduli are Voigt's averages, an upper bound. Neighbours are counted within 0.4 Å of the sum of their covalent radii but not across four-membered rings, and their means are over the atoms. The mean bond length averages each kind of bond's median. The formation energy is from the elements' crystals and molecules, whose runs had their own cutoff and k-meshes, with no correction. The electrons' responses are plain r²SCAN's. The spectrum is of independent electrons on a finer mesh, with the empty bands raised by HSE06's shift. Tauc's line is fitted where α is 100,000 to 400,000 per cm. The index is at 1550 nm, from that spectrum alone. The index leaves out the defects' absorption, below the Tauc gap or under 0.25 eV in r²SCAN. A nearly gapless cell's index can be a fifth from the others'.", "check_against_measurements": {"summary": "Against measurements on chalcogenide films and glasses, this method's mean error, and its root-mean-square error in a change, were: density 3% low and 4% (32 cases, and 1 with no value); Young's modulus 14% low and 20% (32 cases); index 7% high and 11% (18 cases); dielectric constant κ 4% high and 24% (8 cases, and 2 with no value); Tauc gap 22% low and 29% (27 cases). Over amorphous materials of all sorts, they were 1% high and 2% for 50 bond lengths, and 1% high and 13% for 53 coordination numbers. Between like materials the Tauc gap did no better than predicting no change. There were too few cases to judge dielectric constant κ. No formation energy or thermal conductivity was compared.", "properties": {"density": {"bar": "met", "least_change_taken_as_resolved": "10%"}, "Young's modulus": {"bar": "missed, with an error in a change of 20%, against a bar of 13% and 44% for predicting no change", "least_change_taken_as_resolved": "22%"}, "refractive index": {"bar": "missed, with an error in a change of 11%, against a bar of 3.5% and 22% for predicting no change", "least_change_taken_as_resolved": "13%"}, "mean bond length": {"bar": "missed, with an error in a change of 2.7% among films, against a bar of 2% and 22% for predicting no change", "least_change_taken_as_resolved": "4%"}, "mean coordination number": {"bar": "missed, with an error in a change of 13% (15% among films), against a bar of 10% and 69% for predicting no change", "least_change_taken_as_resolved": "17%"}}, "failed": {"Tauc gap, between like materials": "an error in a change of 29%, against a bar of 9% and 24% for predicting no change"}}, "atoms_in_the_cell": {"As": 48, "Se": 26, "Si": 8, "Te": 18}, "density_g_per_cm3": 4.518, "youngs_modulus_gpa": 15.132, "mean_coordination": 2.64, "mean_bond_length_angstrom": 2.477, "formation_energy_ev_per_atom": -0.015, "static_dielectric_constant": 12.336, "refractive_index": 3.18, "tauc_gap_ev": 1.048, "bulk_modulus_gpa": 14.165, "shear_modulus_gpa": 5.723, "electronic_dielectric_constant": 9.181, "hse06_gap_between_levels_at_gamma_ev": 1.174, "failures": [], "structure_from_the_learned_potential": {"cubic_cell_side_angstrom": 14.457, "positions_angstrom": {"As": [[1.069, 4.981, 0.416], [2.566, 0.548, 11.205], [2.958, 9.255, 6.294], [9.7, 9.839, 7.92], [13.418, 0.014, 7.197], [1.841, 11.446, 11.394], [0.925, 8.686, 3.113], [7.113, 2.933, 4.186], [5.527, 4.717, 0.749], [0.862, 13.141, 6.277], [11.398, 0.634, 10.253], [3.755, 7.041, 5.538], [9.342, 7.947, 2.668], [12.827, 2.619, 10.672], [6.236, 11.574, 14.404], [13.889, 7.805, 4.917], [9.812, 4.436, 9.241], [10.069, 11.815, 2.993], [7.695, 6.958, 9.452], [6.244, 8.781, 10.219], [6.298, 12.638, 2.206], [2.102, 10.86, 9.002], [9.83, 8.185, 9.753], [2.554, 0.625, 13.738], [2.418, 13.197, 8.189], [12.081, 9.725, 1.031], [1.986, 12.791, 0.077], [8.364, 10.284, 0.329], [0.384, 2.055, 7.289], [9.834, 12.165, 5.448], [7.294, 10.579, 8.046], [1.096, 9.152, 14.384], [8.248, 10.164, 2.772], [11.281, 4.444, 11.301], [11.256, 14.235, 12.559], [8.368, 2.446, 9.822], [1.784, 9.041, 12.036], [5.0, 0.277, 1.853], [5.071, 6.314, 7.487], [7.628, 6.428, 3.705], [7.103, 7.657, 7.154], [13.767, 5.324, 8.622], [5.46, 7.62, 12.271], [4.282, 5.438, 2.75], [7.376, 0.334, 6.762], [14.062, 13.302, 0.646], [7.296, 2.727, 7.543], [4.161, 7.901, 9.153]], "Se": [[4.989, 4.03, 4.527], [9.146, 13.054, 12.408], [8.44, 6.076, 5.959], [0.307, 5.029, 2.724], [13.744, 2.18, 12.881], [4.905, 0.116, 10.751], [1.325, 6.52, 7.971], [2.427, 10.241, 4.195], [6.041, 0.855, 4.814], [12.033, 6.43, 7.337], [13.805, 3.415, 5.538], [10.881, 11.58, 9.09], [3.955, 6.292, 10.948], [2.922, 2.974, 11.096], [4.908, 0.326, 13.914], [12.399, 9.733, 4.798], [13.867, 12.495, 2.928], [10.891, 2.943, 7.649], [7.382, 12.434, 9.561], [11.674, 4.833, 0.409], [4.443, 10.012, 0.456], [12.805, 1.864, 1.9], [4.287, 11.361, 11.391], [6.683, 3.49, 11.194], [9.168, 9.58, 11.632], [4.932, 2.646, 8.007]], "Si": [[0.767, 8.441, 6.825], [13.55, 10.23, 2.872], [4.945, 2.343, 10.246], [11.905, 4.44, 6.218], [12.026, 2.637, 14.34], [9.214, 11.641, 10.632], [12.696, 4.119, 2.349], [4.018, 9.486, 12.708]], "Te": [[7.273, 2.976, 1.527], [9.867, 1.839, 13.402], [4.495, 12.748, 6.743], [13.385, 7.713, 14.423], [7.302, 11.452, 5.576], [13.638, 13.821, 9.729], [8.679, 13.664, 1.774], [8.001, 7.662, 0.408], [9.818, 0.314, 5.754], [2.726, 7.012, 0.271], [13.068, 11.333, 13.652], [5.552, 8.072, 3.848], [1.803, 0.972, 5.368], [14.121, 10.232, 8.225], [10.859, 4.794, 3.957], [3.173, 3.413, 1.111], [13.169, 6.271, 10.973], [2.843, 13.356, 2.501]]}}, "structure_relaxed_by_dft": {"cubic_cell_side_angstrom": 14.428, "positions_angstrom": {"As": [[1.096, 4.925, 0.454], [2.578, 0.636, 11.155], [2.965, 9.145, 6.277], [9.684, 9.87, 7.876], [13.545, 0.287, 7.27], [1.678, 11.38, 11.281], [0.926, 8.712, 3.118], [7.191, 2.913, 4.097], [5.356, 4.459, 0.623], [1.009, 13.287, 6.352], [11.339, 0.666, 10.248], [3.763, 6.964, 5.351], [9.336, 7.826, 2.498], [12.751, 2.676, 10.681], [6.046, 11.522, 14.363], [13.883, 7.65, 4.865], [9.871, 4.512, 9.27], [10.01, 11.728, 2.826], [7.639, 6.962, 9.366], [6.171, 8.788, 10.101], [6.06, 12.473, 2.231], [2.036, 10.693, 8.941], [9.776, 8.201, 9.706], [2.411, 0.711, 13.701], [2.647, 13.008, 8.176], [11.913, 9.606, 1.077], [1.81, 12.816, 0.067], [8.231, 10.233, 0.265], [0.571, 2.277, 7.505], [10.044, 12.158, 5.316], [7.242, 10.587, 7.932], [0.963, 9.128, 14.317], [8.215, 10.044, 2.731], [11.217, 4.495, 11.392], [11.241, 14.068, 12.502], [8.452, 2.502, 9.838], [1.617, 8.96, 11.945], [4.808, 0.204, 1.945], [5.032, 6.215, 7.355], [7.628, 6.452, 3.701], [7.019, 7.651, 7.052], [13.703, 5.397, 8.703], [5.362, 7.604, 12.144], [4.339, 5.403, 2.673], [7.646, 0.382, 6.723], [13.819, 13.215, 0.654], [7.506, 2.822, 7.509], [4.105, 7.877, 8.972]], "Se": [[5.086, 4.001, 4.495], [9.042, 13.073, 12.365], [8.674, 6.358, 5.9], [0.332, 5.161, 2.77], [13.824, 2.203, 12.819], [4.933, 0.182, 10.775], [1.293, 6.622, 8.141], [2.299, 10.361, 4.328], [6.173, 0.845, 4.848], [12.017, 6.497, 7.333], [14.005, 3.572, 5.678], [10.791, 11.631, 9.065], [3.824, 6.312, 10.81], [2.982, 3.05, 10.975], [4.746, 0.302, 13.958], [12.246, 9.485, 4.773], [13.674, 12.403, 2.951], [10.97, 2.944, 7.728], [7.264, 12.394, 9.536], [11.67, 4.673, 0.545], [4.267, 9.943, 0.411], [13.179, 1.847, 1.96], [4.125, 11.368, 11.37], [6.747, 3.589, 11.178], [9.11, 9.567, 11.61], [5.145, 2.542, 7.951]], "Si": [[0.731, 8.397, 6.778], [13.424, 10.122, 2.9], [5.046, 2.4, 10.22], [11.992, 4.438, 6.294], [12.228, 2.531, 14.418], [9.107, 11.63, 10.6], [12.781, 4.067, 2.47], [3.867, 9.428, 12.608]], "Te": [[7.178, 2.805, 1.41], [10.037, 1.641, 13.678], [4.295, 12.461, 6.253], [13.291, 7.562, 0.055], [7.462, 11.745, 5.593], [13.646, 13.929, 9.745], [8.426, 13.538, 1.762], [7.962, 7.586, 0.251], [9.987, 0.355, 5.512], [2.717, 6.955, 0.276], [13.068, 11.108, 13.677], [5.64, 8.214, 3.92], [2.235, 1.14, 5.806], [14.041, 10.32, 7.964], [10.867, 4.547, 4.044], [3.058, 3.305, 1.445], [13.08, 6.362, 11.042], [2.503, 13.5, 2.496]]}}, "run_times": ["melt and quench on a learned NEP in LAMMPS, and an anneal on PET-MAD-S 1.6, 6 runs (100 atoms): 1,048 to 1,496 s each on 4 vCPUs (AMD EPYC).", "r²SCAN+rVV10 relaxation in VASP, 6 runs (100 atoms): 528 to 1,091 s each on 16 vCPUs (AMD EPYC, Intel Xeon).", "r²SCAN response to a field in VASP, 4 runs (100 atoms): 1,435 to 3,596 s each on 16 vCPUs (AMD EPYC, Intel Xeon).", "r²SCAN+rVV10 force constants in VASP, 4 runs (100 atoms): 399 to 676 s each on 16 vCPUs (AMD EPYC, Intel Xeon).", "r²SCAN+rVV10 elastic constants in VASP, 6 runs (100 atoms): 645 to 1,472 s each on 16 vCPUs (AMD EPYC, Intel Xeon).", "HSE06 levels in VASP, 4 runs (100 atoms): 177 to 246 s each on 16 vCPUs (AMD EPYC).", "r²SCAN optical spectrum in VASP, 4 runs (100 atoms): 398 to 810 s each on 16 vCPUs (AMD EPYC, Intel Xeon)."]}